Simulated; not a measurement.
{"formula": "BaIrIn", "space_group": "C2/m", "property": "relaxed structure and formation energy", "method": {"name": "r²SCAN", "program": "dft", "known_error": "On alloys and other crystals with few anions or none in our tests, it missed measured formation enthalpies by 0.05 eV per atom and volumes by 1.5% on average. Its competing phases and elements may have used any of our builds. Put on one zero, their energies agreed within 0.13 meV per atom in nine of ten, but about one magnetic run in fifty ended in another state."}, "notes": ["A learned potential took the relaxation's first steps, and DFT finished it. No distortion of lower symmetry was looked for, except any that an order of spins or orbitals brings, so the crystal may be unstable against one.", "The values with spin–orbit coupling rest on a further run, with no atom moved. All the others leave it out.", "The hull is built from a list of measured and predicted phases of these elements, in the same method. Most of those were relaxed by a learned potential and then loosely by DFT, which in a few left the potential's cell as it was.", "In our tests the cohesive energies of 22 transition metals missed by 0.4 eV per atom on average, and a compound carries its elements' errors in proportion.", "The states at the Fermi level are averaged over about 0.1 eV.", "The formation energy is relative to bcc Ba, fcc Ir and tetragonal In.", "Our list of phases has no other structure of this formula, so none was compared."], "structure": {"cell": {"a": 13.327, "b": 4.493, "c": 5.924, "beta": 100.86}, "sites": [["Ba", "4i", 0.1212, 0, 0.3435], ["Ir", "4i", 0.2139, 0, 0.9225], ["In", "4i", 0.4107, 0, 0.1647]], "relaxed_in": "r²SCAN", "before_relaxation": {"source": "a calculated one from the Alexandria database", "space_group": "C2/m", "cell": {"a": 13.488, "b": 4.482, "c": 5.993, "beta": 100.79}, "sites": [["Ba", "4i", 0.1224, 0, 0.341], ["Ir", "4i", 0.217, 0, 0.9135], ["In", "4i", 0.4112, 0, 0.1711]]}}, "values": {"formation_energy_eV_per_atom": -0.426, "energy_above_hull_meV_per_atom": 83, "cohesive_energy_eV_per_atom": 4.28, "band_gap_eV": 0.0, "states_at_fermi_level_per_eV_per_atom": 0.57, "unenhanced_sommerfeld_coefficient_mJ_per_K2_per_mol_of_atoms": 1.35, "density_g_per_cm3": 8.47, "volume_Å3_per_atom": 29.03, "magnetic_order": "none", "formation_energy_with_spin_orbit_eV_per_atom": -0.422, "band_gap_with_spin_orbit_eV": 0.0, "states_at_fermi_level_with_spin_orbit_per_eV_per_atom": 0.57, "dimensions_of_bonding": 3, "is_polar": false, "nearest_neighbours_Å": {"Ir–Ir": 2.55, "Ir–In": 2.74, "Ba–Ir": 2.98}, "neighbours": {"Ba": "4 Ir (1 at 2.98, 1 at 3.42 and 2 at 3.70 Å) and 6 In (2 at 3.59, 2 at 3.72 and 2 at 3.77 Å)", "Ir": "2 Ir at 2.55 Å, 3 In (1 at 2.74 and 2 at 2.78 Å) and 4 Ba (1 at 2.98, 1 at 3.42 and 2 at 3.70 Å)", "In": "3 Ir (1 at 2.74 and 2 at 2.78 Å), 1 In at 3.35 Å and 6 Ba (2 at 3.59, 2 at 3.72 and 2 at 3.77 Å)"}, "lowest_mixture_of_other_formulas": [{"formula": "BaIn2", "space_group": "Imma", "share_of_atoms": 0.5, "formation_energy_eV_per_atom": -0.655, "structure_is_from": "the Materials Project"}, {"formula": "BaIr2", "space_group": "P4_332", "share_of_atoms": 0.5, "formation_energy_eV_per_atom": -0.362, "structure_is_by_analogy": true}], "energy_above_that_mixture_meV_per_atom": 83}, "notes_on_the_results": {"notes": ["No lower state came from starting with parallel or opposed spins."]}, "run_times": {"relaxation_and_ground_state": ["The learned potential PET-MAD, first guess at the structure, which DFT may not use (6 atoms): 11 s on 4 vCPUs (Intel Xeon).", "r²SCAN single point, 10 runs (6 atoms): from 8 s (240 k-points, light settings) to 28 s (576 k-points) on 4 vCPUs, summing to 2.7 min.", "r²SCAN single point, 4 runs (12 atoms, spin-polarised, light settings): from 7 s (96 k-points) to 9 s (120 k-points) on 16 vCPUs (AMD EPYC), summing to 32 s.", "r²SCAN relaxation (6 atoms, 240 k-points, 7 steps): 10 s on 16 vCPUs (AMD EPYC).", "r²SCAN single point with band energies (6 atoms, 270 k-points, bands at 341 k-points): 11 s on 16 vCPUs (AMD EPYC).", "r²SCAN single point with density of states (6 atoms, 135 k-points, 1,080-point k-mesh for the density of states): 7 s on 16 vCPUs (AMD EPYC).", "r²SCAN+SOC single point with density of states (6 atoms, 135 k-points, 1,080-point k-mesh for the density of states): 30 s on 16 vCPUs (AMD EPYC).", "Together these used 35 vCPU-minutes."]}}